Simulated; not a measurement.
{"formula": "C7H6Cl3NO", "space_group": "P2_12_12_1", "property": "orbital make-up of the electronic states", "method": {"name": "r²SCAN+rVV10, with Löwdin's projections of the states", "program": "our DFT code", "known_error": "In our tests on 61 crystals, our DFT code and VASP agreed within 0.05 eV on a centre and 1 point on a share nine times in ten, but another choice of orbitals often changes a share by 10 to 60% of itself, and typically moves a centre by 0.1 eV, or by 0.3 for an early metal's d and 0.7 for a metal's p."}, "notes": ["Our DFT code projects the states on free atoms' orbitals, made orthogonal by Löwdin's method, and our own script averages over energy, so counts and shares are approximate.", "A shell's centre is the mean energy of the middle 80% of its filled states, over all its element's atoms, and its marks are the means around their 10% and 90% points. Its count includes its share of the bonds, so a formally empty shell has one too.", "What a shell has below the lowest energy that is counted, as in the 2s bands of N, O and F, is left out, so its count can be short.", "Energies are from the valence-band top, and states are counted down to −12 eV. A shell may have gaps between its marks, so its centre is a mean and needn't be a level. Weight in a distant band can pull a mark far out, and the centre too.", "The shares of the highest filled and the lowest empty state are means over any states that are degenerate with them. Those within 0.3 eV can differ, since a flatter band nearby can outweigh that state.", "The rest of the states lies in shells that aren't named, such as most elements' outer s, or in no orbital, as between the atoms.", "The remaining notes are on the crystal's structure and ground state.", "In a crystal of molecules, the gap in r²SCAN+rVV10 was typically 35 to 45% narrower than by G₀W₀ in our tests."], "values": {"filled_shells": {"C 2p": {"electrons_per_atom": 2.7, "centre_eV": -4.97, "lower_mark_eV": -9.1, "upper_mark_eV": -0.5}, "H 1s": {"electrons_per_atom": 0.7, "centre_eV": -5.44, "lower_mark_eV": -9.0, "upper_mark_eV": -3.3}, "O 2p": {"electrons_per_atom": 4.6, "centre_eV": -3.5, "lower_mark_eV": -6.8, "upper_mark_eV": -0.6}, "N 2p": {"electrons_per_atom": 3.1, "centre_eV": -5.26, "lower_mark_eV": -9.6, "upper_mark_eV": -0.6}, "Cl 3p": {"electrons_per_atom": 5.0, "centre_eV": -3.16, "lower_mark_eV": -6.9, "upper_mark_eV": -1.7}}, "shares_within_0.3_eV_of_the_valence_band_top_percent": {"C 2p": 81, "O 2p": 13, "Cl 3p": 4, "the rest": 1}, "shares_within_0.3_eV_of_the_conduction_band_bottom_percent": {"C 2p": 57, "O 2p": 20, "Cl 3p": 10, "N 2p": 6, "H 1s": 1, "the rest": 6}, "shares_of_the_highest_filled_state_percent": {"C 2p": 81, "O 2p": 12, "Cl 3p": 5, "N 2p": 1, "the rest": 1}, "shares_of_the_lowest_empty_state_percent": {"C 2p": 59, "O 2p": 20, "Cl 3p": 9, "N 2p": 6, "the rest": 5}}, "structure": {"cell": {"a": 6.385, "b": 11.205, "c": 12.32}, "sites": [["C", "4a", -0.0003, 0.1181, 0.0327], ["C", "4a", 0.0143, 0.1873, 0.9392], ["C", "4a", 0.0469, 0.7739, 0.8002], ["C", "4a", 0.0445, 0.4932, 0.1124], ["C", "4a", 0.1511, 0.6544, 0.6297], ["C", "4a", 0.1736, 0.5439, 0.48], ["C", "4a", 0.201, 0.6871, 0.7387], ["H", "4a", 0.0019, 0.5584, 0.0508], ["H", "4a", 0.0822, 0.929, 0.3775], ["H", "4a", 0.0707, 0.5384, 0.1894], ["H", "4a", 0.1034, 0.119, 0.1016], ["H", "4a", 0.1323, 0.2533, 0.9217], ["H", "4a", 0.2332, 0.4753, 0.427], ["O", "4a", 0.1471, 0.3493, 0.2892], ["N", "4a", 0.2345, 0.4337, 0.076], ["Cl", "4a", 0.0601, 0.9178, 0.7369], ["Cl", "4a", 0.1259, 0.7884, 0.9368], ["Cl", "4a", 0.2151, 0.2194, 0.7018]], "relaxed_in": "r²SCAN+rVV10", "starting_structure": "a measured one from the Crystallography Open Database"}, "ground_state": {"method": "r²SCAN+rVV10", "program": "our DFT code", "energy_above_hull_meV_per_atom": 325, "magnetic_order": "none"}, "notes_on_the_results": {"notes": ["The remaining notes are on the crystal's structure and ground state.", "Its volume ends 6% smaller than in the measured structure from which it began. The calculation leaves out thermal and zero-point expansion."]}, "run_times": {"this_property": ["Our DFT code, r²SCAN+rVV10 single point with density of states (72 atoms, 36 k-points, 225-point k-mesh for the density of states): 4.2 min on 16 vCPUs (Intel Xeon)."]}}